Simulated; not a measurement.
{"material": "amorphous SiO₂/largely crystalline HfO₂ with an oxide layer of 75% Po and 25% La", "family": "dipole layers between amorphous silica and largely crystalline hafnia", "design": {"dopant": "La", "codopant": "Po", "share": 75}, "added_cations_1e14_per_cm2": {"La": 1.81, "Po": 5.44}, "method": "Learned potentials made this structure. NEP89 quenched the two films, and PET-MAD relaxed them, and then, with every mass set to 25 u, melted the middle of the stack at 5000 K, held it at 3200 K for 4.5 ps, cooled it to 1400 K in 9 ps and then to 100 K, and relaxed it. r²SCAN at 500 eV (PAW, Γ point, dipole correction) then relaxed it for up to 12 steps, towards 0.12 eV/Å. Atoms tagged 0 stayed where the potentials put them, and those tagged 2 moved as one body. The undoped stacks' and crystalline oxides' values were calculated beforehand in the DFT code, with the same PAW files. A threshold shift is the vacuum step of a blank, which is the same stack with a layer of HfO₂, less this stack's.", "check_against_measurements": "This method missed its check: for six elements, differences between mean shifts were 0.32 V off, where 0.25 was allowed and predicting no change gives 0.44. That supports a large change's direction, and not its size. The other quantities are unchecked. No measured shift was compared for Po.", "limits": "There is no silicon channel, gate metal or fixed charge, and the layer was put at the interface by hand. The potentials have no explicit long-range electrostatics. PET-MAD's energies favour large dipoles more than r²SCAN's do, so it probably exaggerates differences between layers. The slab's free faces can set its gap. The melt's height is fixed by an assumed volume for each oxide, which the added thickness mostly repeats.", "note": "This is one small glass. Its step scatters from glass to glass by 0.6 to 1.2 V, depending on the layer, so only the mean of many is a prediction. A state's shares are as the DFT code divides it among the atoms, and another division would give other shares.", "zero_of_the_shifts": "The blank only adds HfO₂ to HfO₂, which should shift nothing, yet its vacuum step lies 0.26 ± 0.05 V from that of the stack with no layer, for an unknown cause. So the zero of these shifts is unsure by about that much, and those from the blank were mostly more negative than the measured ones.", "threshold_shift_of_all_cells_V": {"mean": -0.697, "standard_error": 0.066, "cells": 127, "mean_from_the_stack_with_no_layer": -0.438}, "r2SCAN": {"vacuum_step_hafnia_less_silica_eV": -1.356, "slab_gap_eV": 3.602, "highest_filled_state_shares": {"O": 0.89, "Si": 0.01, "Hf": 0.02, "Po": 0.08, "La": 0.0}, "lowest_empty_state_shares": {"O": 0.48, "Si": 0.01, "Hf": 0.05, "Po": 0.43, "La": 0.03}, "threshold_shift_V": -0.252, "largest_force_left_eV_per_angstrom": 0.078, "dopants": {"La": {"effective_coordination_number": 5.94, "oxygen_bond_angstrom": 2.467, "share_of_its_oxygens_on_Si": 0.21, "share_of_its_oxygens_on_Hf": 0.64}, "Po": {"effective_coordination_number": 3.85, "oxygen_bond_angstrom": 2.093, "share_of_its_oxygens_on_Si": 0.29, "share_of_its_oxygens_on_Hf": 0.52}}, "Si_O_Si_bridges": 44, "oxygens_on_one_Si": 8, "O_O_bonds": 0}, "structure_from_the_learned_potentials": {"cell_angstrom": [10.5, 10.5, 29.0], "elements": "O O O Si O Si O Si O O O Si Si O Si O Si O O Si O O O Si Si O O O Si Si O Si O Si O Si O Si O Si O O Si O Si O O O O Si O O O O O O O O O O Si O Si O Si O O O O O Si O Hf Hf O Hf O O O O O O Hf O Hf Hf O Hf O Hf O O O O O Hf Hf Hf O O Hf O Hf O O O O Hf Hf O O O Hf O O O Hf O O Hf O O O Hf O O O O O O Hf O Hf O O O Hf O O Hf O O Hf O O O Po La Po O O O Po O La O O O Po O O Po O Po O O O", "tags": "11101001101000111110100100000011100101010110010010110101001111001000111022211212212212111122111211121212112121212212112221222121211121221212122111111111111111111111111", "positions_angstrom": [[2.963, 5.582, 9.697], [4.542, 6.071, 18.343], [4.584, 0.424, 9.609], [3.048, 6.274, 8.233], [5.876, 5.912, 9.738], [3.704, 4.766, 5.768], [3.866, 1.414, 7.278], [4.376, 1.52, 10.813], [3.069, 0.854, 11.59], [5.513, 8.206, 5.153], [7.019, 4.864, 11.988], [8.765, 9.824, 6.086], [5.03, 0.634, 8.095], [2.208, 0.648, 5.329], [2.545, 9.786, 11.448], [5.6, 1.551, 11.838], [5.624, 7.219, 8.768], [6.215, 8.106, 12.226], [8.469, 1.392, 9.617], [8.962, 6.721, 6.277], [9.25, 5.402, 13.493], [8.94, 5.704, 7.557], [10.147, 10.12, 5.241], [4.773, 8.297, 13.012], [7.987, 1.631, 8.072], [7.657, 6.452, 5.306], [0.04, 3.918, 8.714], [5.44, 9.821, 7.204], [5.764, 9.775, 5.597], [8.961, 4.293, 8.353], [3.709, 8.725, 11.836], [7.094, 8.27, 10.899], [0.921, 1.441, 9.134], [3.611, 1.467, 5.678], [2.461, 5.691, 5.165], [7.993, 4.436, 13.239], [8.666, 0.412, 7.276], [9.793, 2.156, 12.46], [1.766, 6.825, 7.412], [0.961, 10.306, 8.922], [6.324, 6.992, 7.351], [8.078, 4.455, 9.673], [3.292, 4.27, 10.635], [6.371, 1.542, 8.145], [6.106, 6.777, 5.745], [9.546, 0.644, 11.941], [8.414, 3.063, 7.423], [5.112, 5.533, 5.342], [2.084, 9.623, 9.877], [1.471, 6.856, 5.803], [6.237, 8.475, 9.55], [10.05, 9.793, 9.575], [4.819, 0.511, 5.001], [3.714, 4.686, 12.107], [8.879, 8.308, 6.682], [4.27, 3.013, 10.154], [3.632, 4.993, 7.388], [3.628, 3.132, 5.355], [1.326, 9.58, 12.485], [10.113, 2.938, 11.103], [9.021, 0.137, 10.481], [8.03, 6.95, 10.729], [1.202, 9.896, 5.748], [1.726, 8.403, 5.268], [7.247, 5.52, 10.537], [1.096, 9.805, 7.352], [4.09, 7.516, 8.431], [7.354, 10.024, 5.269], [5.723, 3.989, 16.615], [1.896, 3.48, 10.577], [0.633, 2.902, 9.838], [10.402, 6.494, 5.535], [4.158, 9.518, 23.565], [9.414, 9.513, 23.577], [5.304, 0.765, 23.999], [3.116, 9.504, 19.828], [1.485, 5.598, 19.024], [0.378, 2.513, 22.18], [9.305, 7.845, 15.941], [5.63, 6.017, 22.18], [5.3, 4.268, 23.994], [4.333, 0.647, 20.232], [4.154, 6.015, 23.564], [8.16, 2.513, 21.994], [5.789, 0.696, 18.744], [1.495, 0.765, 22.462], [6.947, 4.291, 20.345], [5.769, 7.775, 18.685], [4.348, 7.833, 20.157], [8.467, 6.044, 19.863], [0.381, 9.515, 22.182], [8.155, 6.017, 21.993], [1.786, 0.751, 20.308], [9.669, 2.465, 18.131], [8.194, 10.305, 14.798], [1.49, 7.764, 22.458], [5.584, 4.248, 18.694], [3.219, 2.34, 19.9], [9.485, 5.99, 17.931], [2.864, 0.77, 23.937], [0.579, 0.928, 18.481], [0.057, 7.76, 23.992], [3.156, 6.167, 19.882], [5.3, 7.766, 23.995], [6.792, 7.867, 16.668], [7.079, 0.834, 20.33], [8.118, 0.766, 23.955], [8.026, 9.548, 16.596], [4.155, 2.515, 23.567], [0.823, 9.69, 15.256], [2.903, 6.012, 21.975], [7.056, 5.886, 18.333], [1.491, 4.263, 22.459], [2.909, 9.526, 21.977], [7.01, 7.629, 20.339], [5.635, 9.518, 22.185], [8.495, 2.572, 19.827], [1.088, 1.581, 16.537], [2.86, 4.266, 23.933], [9.412, 2.511, 23.576], [0.375, 6.012, 22.176], [2.599, 3.286, 14.8], [8.115, 7.766, 23.95], [6.746, 4.266, 22.476], [0.057, 4.262, 23.994], [7.152, 9.462, 18.582], [2.908, 2.513, 21.976], [1.828, 9.75, 18.258], [2.861, 7.767, 23.927], [1.847, 7.852, 20.294], [8.621, 9.561, 19.922], [9.654, 0.806, 20.066], [9.409, 6.011, 23.576], [5.038, 9.679, 13.915], [8.114, 4.264, 23.95], [8.164, 9.523, 21.994], [0.312, 4.242, 17.968], [0.061, 0.762, 23.997], [3.969, 4.253, 20.11], [6.75, 0.766, 22.479], [9.604, 9.877, 17.901], [5.634, 2.515, 22.186], [6.745, 7.766, 22.477], [4.593, 2.384, 18.427], [4.653, 9.495, 18.308], [8.438, 2.843, 13.058], [10.493, 8.611, 13.853], [4.527, 4.738, 14.166], [7.169, 2.629, 16.091], [1.089, 6.971, 14.302], [9.716, 4.25, 16.005], [4.473, 7.011, 13.88], [0.689, 4.885, 14.659], [7.901, 9.635, 11.044], [0.669, 7.777, 17.817], [5.843, 1.953, 14.571], [6.975, 4.466, 14.488], [9.561, 7.797, 19.797], [6.563, 0.463, 13.375], [9.605, 4.322, 19.897], [6.668, 0.675, 16.824], [8.078, 6.169, 16.355], [0.362, 2.179, 13.671], [1.927, 1.341, 14.781], [7.071, 2.674, 18.39], [1.394, 5.391, 16.519], [1.629, 2.811, 18.797]]}, "structure_after_r2SCAN": {"cell_angstrom": [10.5, 10.5, 29.0], "elements": "O O O Si O Si O Si O O O Si Si O Si O Si O O Si O O O Si Si O O O Si Si O Si O Si O Si O Si O Si O O Si O Si O O O O Si O O O O O O O O O O Si O Si O Si O O O O O Si O Hf Hf O Hf O O O O O O Hf O Hf Hf O Hf O Hf O O O O O Hf Hf Hf O O Hf O Hf O O O O Hf Hf O O O Hf O O O Hf O O Hf O O O Hf O O O O O O Hf O Hf O O O Hf O O Hf O O Hf O O O Po La Po O O O Po O La O O O Po O O Po O Po O O O", "tags": "11101001101000111110100100000011100101010110010010110101001111001000111022211212212212111122111211121212112121212212112221222121211121221212122111111111111111111111111", "positions_angstrom": [[2.877, 5.607, 9.684], [4.377, 6.502, 18.266], [4.585, 0.452, 9.612], [3.048, 6.274, 8.233], [5.852, 5.919, 9.711], [3.704, 4.766, 5.768], [3.866, 1.414, 7.278], [4.33, 1.603, 10.754], [3.051, 0.942, 11.567], [5.513, 8.206, 5.153], [6.964, 4.877, 11.942], [8.765, 9.824, 6.086], [5.03, 0.634, 8.095], [2.208, 0.648, 5.329], [2.548, 9.873, 11.428], [5.561, 1.735, 11.76], [5.622, 7.238, 8.76], [6.217, 8.188, 12.25], [8.456, 1.402, 9.619], [8.962, 6.721, 6.277], [9.279, 5.519, 13.267], [8.94, 5.704, 7.557], [10.147, 10.12, 5.241], [4.795, 8.478, 13.043], [7.987, 1.631, 8.072], [7.657, 6.452, 5.306], [0.04, 3.918, 8.714], [5.44, 9.821, 7.204], [5.764, 9.775, 5.597], [8.961, 4.293, 8.353], [3.72, 8.843, 11.859], [7.078, 8.301, 10.906], [0.965, 1.48, 9.141], [3.611, 1.467, 5.678], [2.461, 5.691, 5.165], [7.998, 4.569, 13.175], [8.666, 0.412, 7.276], [9.769, 2.245, 12.466], [1.766, 6.825, 7.412], [0.986, 10.342, 8.918], [6.324, 6.992, 7.351], [8.071, 4.469, 9.665], [3.239, 4.309, 10.612], [6.371, 1.542, 8.145], [6.106, 6.777, 5.745], [9.466, 0.718, 11.992], [8.414, 3.063, 7.423], [5.112, 5.533, 5.342], [2.125, 9.665, 9.853], [1.471, 6.856, 5.803], [6.219, 8.495, 9.556], [10.09, 9.856, 9.62], [4.819, 0.511, 5.001], [3.754, 4.755, 12.041], [8.879, 8.308, 6.682], [4.155, 3.057, 10.035], [3.632, 4.993, 7.388], [3.628, 3.132, 5.355], [1.289, 9.68, 12.418], [10.043, 2.951, 11.063], [9.024, 0.175, 10.505], [7.992, 6.967, 10.725], [1.202, 9.896, 5.748], [1.726, 8.403, 5.268], [7.222, 5.539, 10.502], [1.096, 9.805, 7.352], [4.09, 7.516, 8.431], [7.354, 10.024, 5.269], [5.68, 4.388, 16.524], [1.829, 3.537, 10.675], [0.627, 2.928, 9.854], [10.402, 6.494, 5.535], [3.979, 9.972, 23.494], [9.236, 9.967, 23.506], [5.126, 1.219, 23.928], [2.949, 9.954, 19.758], [1.309, 6.034, 18.995], [0.199, 2.967, 22.109], [9.127, 8.228, 15.888], [5.451, 6.471, 22.109], [5.122, 4.722, 23.923], [4.171, 1.102, 20.161], [3.975, 6.468, 23.493], [7.982, 2.967, 21.923], [5.622, 1.134, 18.674], [1.317, 1.219, 22.391], [6.763, 4.728, 20.266], [5.593, 8.218, 18.606], [4.18, 8.278, 20.079], [8.287, 6.486, 19.805], [0.202, 9.969, 22.111], [7.977, 6.471, 21.922], [1.622, 1.199, 20.238], [9.485, 2.901, 18.061], [8.111, 10.73, 14.787], [1.312, 8.218, 22.387], [5.422, 4.676, 18.611], [3.056, 2.79, 19.827], [9.295, 6.42, 17.877], [2.686, 1.224, 23.866], [0.409, 1.361, 18.427], [-0.121, 8.213, 23.921], [2.998, 6.607, 19.818], [5.121, 8.219, 23.924], [6.614, 8.283, 16.609], [6.912, 1.274, 20.262], [7.94, 1.219, 23.884], [7.873, 9.926, 16.552], [3.976, 2.968, 23.496], [0.854, 9.89, 15.245], [2.724, 6.465, 21.904], [6.885, 6.313, 18.261], [1.313, 4.717, 22.388], [2.73, 9.98, 21.906], [6.833, 8.063, 20.264], [5.457, 9.972, 22.114], [8.323, 3.004, 19.774], [0.896, 1.987, 16.452], [2.682, 4.72, 23.862], [9.234, 2.965, 23.506], [0.197, 6.466, 22.106], [2.624, 3.551, 14.771], [7.936, 8.22, 23.879], [6.567, 4.72, 22.405], [-0.122, 4.716, 23.923], [6.984, 9.891, 18.528], [2.729, 2.967, 21.905], [1.666, 10.207, 18.188], [2.682, 8.221, 23.856], [1.682, 8.306, 20.202], [8.446, 10.005, 19.871], [9.488, 1.247, 20.01], [9.231, 6.465, 23.505], [5.08, 9.896, 13.872], [7.936, 4.718, 23.879], [7.986, 9.977, 21.923], [0.138, 4.682, 17.942], [-0.117, 1.216, 23.926], [3.816, 4.694, 20.034], [6.571, 1.22, 22.408], [9.44, 10.302, 17.844], [5.456, 2.969, 22.115], [6.566, 8.22, 22.406], [4.419, 2.825, 18.335], [4.48, 9.942, 18.232], [8.43, 2.956, 13.091], [10.455, 8.914, 13.832], [4.549, 4.912, 14.096], [7.103, 2.979, 16.05], [0.941, 7.197, 14.195], [9.486, 4.696, 15.965], [4.466, 7.22, 13.948], [0.546, 5.19, 14.639], [7.926, 9.641, 11.039], [0.496, 8.219, 17.767], [5.824, 2.279, 14.475], [7.024, 4.73, 14.446], [9.381, 8.239, 19.732], [6.538, 0.75, 13.332], [9.422, 4.759, 19.854], [6.511, 1.069, 16.76], [7.889, 6.565, 16.313], [0.4, 2.304, 13.605], [1.931, 1.658, 14.837], [6.906, 3.082, 18.324], [1.229, 5.735, 16.493], [1.455, 3.242, 18.731]]}, "run_times": ["melt and quench of 2 cells with the learned potential PET-MAD, 64 runs (167 atoms): 2,121 to 5,614 s each on 4 vCPUs (AMD EPYC, Intel Xeon).", "r²SCAN relaxation, 128 runs (167 atoms): 525 to 2,650 s each on 16 vCPUs (AMD EPYC, Intel Xeon).", "HSE06 single point, 4 runs (167 atoms): 605 to 1,013 s each on 16 vCPUs (AMD EPYC)."]}